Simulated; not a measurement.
{"formula": "Pd8Si2As", "space_group": "C2/m", "property": "Bader charges", "method": {"name": "r²SCAN, with Bader's analysis of the density", "program": "our DFT code", "known_error": "In our tests on over 100 crystals, our DFT code's and VASP's mean charges of an element differed by 0.01 e in the median, and by about 0.3 e at most, in perchlorates, where our DFT code's match a calculation with all the electrons."}, "notes": ["Sites are numbered by element in the order of the structure's list, and are given only where an element's atoms differ by 0.05 e or more.", "A Bader charge is not an oxidation state: in a salt it's usually smaller, and in an alloy it also counts how the atoms share the space.", "Our own script averages the atoms' charges, and gives any maximum of the density on a bond between two like atoms of a non-metal or metalloid to those atoms.", "Electrons between the atoms, as in an electride, count as an atom's unless the density has a maximum there."], "structure": {"cell": {"a": 14.698, "b": 3.986, "c": 5.813, "beta": 107.91}, "sites": [["Pd", "4i", 0.0928, 0, 0.4615], ["Pd", "4i", 0.1718, 0, 0.9681], ["Pd", "4i", 0.2947, 0, 0.6819], ["Pd", "4i", 0.4671, 0, 0.2223], ["Si", "4i", 0.318, 0, 0.3025], ["As", "2a", 0, 0, 0]], "relaxed_in": "r²SCAN", "starting_structure": "a calculated one from the Alexandria database"}, "values": {"mean_charges_e": {"Pd": -0.26, "Si": 0.97, "As": 0.11}, "charges_of_unlike_sites_e": {"Pd1": -0.19, "Pd2": -0.3, "Pd3": -0.3, "Pd4": -0.23}, "mean_basin_volumes_Å3": {"Pd": 15.9, "Si": 9.9, "As": 14.9}}, "ground_state": {"method": "r²SCAN", "program": "our DFT code", "energy_above_hull_meV_per_atom": 7, "magnetic_order": "none"}, "run_times": {"this_property": ["Our DFT code, r²SCAN single point with Bader charges (11 atoms, 588 k-points): 17 s on 16 vCPUs (AMD EPYC)."]}}